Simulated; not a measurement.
{"formula": "SiO2", "space_group": "R-3", "property": "lattice thermal conductivity", "of": {"temperature_K": 600}, "method": {"name": "the phonons' Boltzmann equation with three-phonon, four-phonon and isotope scattering, and wave-like tunnelling between branches, on forces from r²SCAN", "program": "The DFT code, phono3py 4.13 and FourPhonon 1.3, with our own scripts for the force constants", "known_error": "In our tests near 300 K, some in PBEsol, crystals that were too anharmonic for this method or had imaginary modes came out at 0.3 to 4 times the measured value."}, "notes": ["An element's sites are numbered in the order in which the structure lists them.", "Wavevectors q are in the reciprocal axes of the conventional cell.", "The remaining notes are on the crystal's structure and ground state.", "The gap in r²SCAN is typically 20 to 30% too narrow, by our tests."], "caution": "Some of these results are doubtful; see the notes after them.", "values": {"conductivity_W_per_m_K": null}, "structure": {"cell": {"a": 12.51, "c": 7.118}, "sites": [["Si", "18f", 0.0186, 0.2512, 0.036], ["O", "18f", 0.022, 0.7268, 0.7597], ["O", "18f", 0.0946, 0.8673, 0.0637]], "relaxed_in": "r²SCAN", "starting_structure": "a calculated one from the Materials Project"}, "ground_state": {"method": "r²SCAN", "program": "dft", "energy_above_hull_meV_per_atom": 16, "magnetic_order": "none"}, "notes_on_the_results": {"notes": ["The conductivity isn't settled, since the calculation gives its phonons a mean width of 16.9% of their frequencies, counting none as over 100%, which is too wide for the method, whose limit is 8%. That width may be the method's error, since the crystal has stiff bonds, with phonons up to 1235 cm⁻¹, and where such bonds swing, as in a molecular ion, this method can overstate four-phonon scattering. Without four-phonon scattering, whose calculated rates are unsure once they are so high, the mean width would be 7.2%. The fitted force constants give no imaginary phonon.", "The solution itself came to 1.42 W/(m K), as a mean over directions. That and the figures below may be far off, and count as no values. In our tests, crystals that were too anharmonic mostly came out at 0.4 to 0.9 times their measured conductivities, but CuI at 4 times. The force constants were fitted to the forces in 78 randomly displaced supercells, with Born charges found by perturbation theory with r²SCAN.", "By direction, the solution came to 1.54 W/(m K) in the plane of a and b, and 1.19 along c.", "The heat capacity is 1.92 MJ/(m³ K). In displacements as large as classical thermal motion's, the cubic forces are 18% of the harmonic ones. The strongest bonds set that figure, which says little of a loosely held atom. Over all the modes, most of which carry little heat, the phonons' widths are on average 16.9% of their frequencies, and would be 7.2% without four-phonon scattering. Four-phonon collisions make 36% of the scattering of those that carry the heat.", "Half of the heat is carried by phonons below 297 cm⁻¹, and nine tenths below 649, in a spectrum that reaches 1235 and whose widest gap runs from 843 to 1077. Half is carried by free paths of over 0.64 nm, in modes that hold 11% of the heat capacity. Half is carried by phonons that are faster than 2.9 km/s, and half by those that live longer than 0.25 ps. These medians follow whichever modes still carry the heat, so more scattering can raise them.", "By frequency, in steps of 100 cm⁻¹ from zero, the shares of the heat are 13, 19, 19, 14, 5, 12, 11 and 4%, with 3% above 800. By branch, counted from the lowest at each wavevector, the first 6 carry 1, 3, 7, 2, 2 and 3%, and the other 48 together 81%.", "These are the 8 modes with the largest shares of the heat on this mesh of 525 wavevectors, each with its number of equivalent wavevectors, its frequency, speed and lifetime, and their joint share: branch 3 at q = (1/5, 0, 1/7), ×6, 40 cm⁻¹, 5.8 km/s, 0.75 ps, 1.3%; branch 3 at q = (1/5, 0, 0), ×6, 36 cm⁻¹, 5.6 km/s, 0.76 ps, 1.3%; branch 3 at q = (0, 1/5, 1/7), ×6, 40 cm⁻¹, 5.5 km/s, 0.80 ps, 1.2%; branch 2 at q = (1/5, 0, 1/7), ×6, 25 cm⁻¹, 3.2 km/s, 1.4 ps, 0.7%; branch 3 at q = (0, 1/5, 2/7), ×6, 47 cm⁻¹, 4.5 km/s, 0.51 ps, 0.4%; branch 3 at q = (0, 0, 1/7), ×2, 17 cm⁻¹, 2.2 km/s, 2.8 ps, 0.3%; branch 3 at q = (1/5, 0, 2/7), ×6, 50 cm⁻¹, 5.2 km/s, 0.30 ps, 0.3%; branch 13 at q = (1/5, 3/5, 1/7), ×6, 248 cm⁻¹, 4.1 km/s, 0.52 ps, 0.3%. The modes nearest Γ also stand for the longer waves that the mesh misses, so their shares, and those of the lowest frequencies, depend on the mesh. The four-phonon rates are sampled at random, so the lifetime and share of a mode that is scattered mostly that way can be far off.", "It would be 33% higher without four-phonon scattering, the same with one isotope of each element, and 1% higher by relaxation times. Tunnelling between modes gives 68% of it, or 0.96 W/(m K), which is left out of the shares of the heat above. In grains of 100 nm, whose walls scatter every phonon, it is 1.42 W/(m K), or 100% as much. That includes 0.97 W/(m K) of tunnelling, which was calculated again with the walls' scattering added to the modes' widths. Of the heat in those grains, tunnelling aside, half is carried below 297 cm⁻¹ and nine tenths below 649, and the lowest three branches carry 11%. With tunnelling, the conductivity within such a grain is 1.54 W/(m K) along a, 1.54 along b and 1.19 along c. Tunnelling isn't calculated again for the mean values without four-phonon scattering and with one isotope of each element, but is held at 0.96 W/(m K).", "By the fitted force constants, the lowest optical mode at Γ is 58 cm⁻¹, with 73% of its kinetic energy on O (57% on O2 and 17% on O1) and 27% on Si; and the lowest mode of the waves that double the cell, at q = (1/2, 0, 1/2), is 35 cm⁻¹, with 74% of its kinetic energy on O (52% on O2 and 22% on O1) and 26% on Si. Under 40 cm⁻¹ the fit can be off by tens of cm⁻¹, and can hide a weak instability. A mode can be low because its atoms are heavy, so these shares needn't show which atom is held most loosely.", "At 600 K its phonons are strongly damped. Heat then also shifts their frequencies, which is left out, and can change the value by a third or more. The widths and the four-phonon share may be too high, and the conductivity too low, since the crystal has stiff bonds, with phonons up to 1235 cm⁻¹, and where such bonds swing, as in a molecular ion, this method can overstate four-phonon scattering.", "A separate calculation of its harmonic spectrum, by frozen waves, found no imaginary mode at its own wavevectors.", "The remaining notes are on the crystal's structure and ground state.", "The crystal lies 16 meV per atom above another structure of this formula, a measured one (COD 9005017) in space group P3_221."]}, "run_times": {"this_property": ["Drawing of randomly displaced supercells: 2 s on 4 vCPUs (AMD EPYC).", "r²SCAN single point, 50 runs: from 5 s (90 atoms, 2 k-points) to 23 s (90 atoms, 2×2×2 k-mesh) on 16 vCPUs (AMD EPYC), summing to 7.5 min.", "r²SCAN single point, 32 runs: from 13 s (54 atoms, 2 k-points) to 23 s (54 atoms, 4 k-points) on 4 vCPUs (AMD EPYC), summing to 9.2 min.", "r²SCAN DFPT permittivity and Born charges with their ground state (18 atoms, 28 k-points, further k-points of its own for the field's response): 14 s on 16 vCPUs (AMD EPYC).", "phono3py and FourPhonon, phonon Boltzmann transport with three-phonon scattering and randomly sampled four-phonon processes, after a fit of force constants to given forces (18 atoms, 525 three-phonon q-points): 5.6 min on 16 vCPUs (AMD EPYC).", "Together these used 4.2 vCPU-hours."]}}